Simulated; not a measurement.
{"formula": "Cd(C4H3N2Cl)2(SCN)2", "space_group": "P-1", "property": "Bader charges", "method": {"name": "r²SCAN+rVV10, with Bader's analysis of the density", "program": "our DFT code", "known_error": "In our tests on over 100 crystals, our DFT code's and VASP's mean charges of an element differed by 0.01 e in the median, and by about 0.3 e at most, in perchlorates, where our DFT code's match a calculation with all the electrons."}, "notes": ["Sites are numbered by element in the order of the structure's list, and are given only where an element's atoms differ by 0.05 e or more.", "A Bader charge is not an oxidation state: in a salt it's usually smaller, and in an alloy it also counts how the atoms share the space.", "Our own script averages the atoms' charges, and gives any maximum of the density on a bond between two like atoms of a non-metal or metalloid to those atoms.", "The remaining notes are on the crystal's structure and ground state.", "The gap in r²SCAN+rVV10 is typically 20 to 30% too narrow, by our tests."], "values": {"mean_charges_e": {"Cd": 1.26, "C": 0.6, "N": -1.33, "H": 0.13, "S": 0.18, "Cl": -0.21}, "charges_of_unlike_sites_e": {"C1": 0.61, "C2": 0.74, "C3": 0.54, "C4": 0.56, "C5": 0.54, "N1": -1.3, "N2": -1.41, "N3": -1.26}, "mean_basin_volumes_Å3": {"Cd": 15.5, "C": 9.4, "N": 16.4, "H": 5.7, "S": 29.3, "Cl": 30.1}}, "structure": {"cell": {"a": 5.637, "b": 6.65, "c": 11.056, "alpha": 77.33, "beta": 81.14, "gamma": 73.01}, "sites": [["Cd", "1a", 0, 0, 0], ["C", "2i", 0.0388, 0.5843, 0.2246], ["C", "2i", 0.1152, 0.4401, 0.3325], ["C", "2i", 0.3053, 0.7703, 0.2501], ["C", "2i", 0.3727, 0.6264, 0.3586], ["C", "2i", 0.406, 0.2247, 0.066], ["N", "2i", 0.1356, 0.75, 0.1848], ["N", "2i", 0.2438, 0.2086, 0.0167], ["N", "2i", 0.2756, 0.4604, 0.4006], ["H", "2i", 0.0957, 0.4337, 0.8299], ["H", "2i", 0.3858, 0.9037, 0.2163], ["H", "2i", 0.5052, 0.6459, 0.4138], ["S", "2i", 0.3717, 0.7559, 0.8627], ["Cl", "2i", -0.0048, 0.2205, 0.3795]], "relaxed_in": "r²SCAN+rVV10", "starting_structure": "a measured one from the Crystallography Open Database"}, "ground_state": {"method": "r²SCAN+rVV10", "program": "our DFT code", "energy_above_hull_meV_per_atom": 349, "magnetic_order": "none"}, "notes_on_the_results": {"notes": ["The basins leave out 6% of the cell, where the density is under 0.001 electrons per bohr³.", "The remaining notes are on the crystal's structure and ground state.", "Its volume ends 5% smaller than in the measured structure from which it began. The calculation leaves out thermal and zero-point expansion."]}, "run_times": {"this_property": ["Our DFT code, r²SCAN+rVV10 single point with Bader charges (27 atoms, 120 k-points): 22 s on 16 vCPUs (AMD EPYC)."]}}